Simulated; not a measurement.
{"formula": "C12H10Cl2CsN2O4", "space_group": "P-1", "property": "refractive index and optical absorption", "method": {"name": "r²SCAN+rVV10 by independent particles, moved to HSE06's gap, without excitons, local fields, phonons or spin–orbit coupling", "program": "dft", "known_error": "In our tests on 54 crystals with direct gaps over 1.2 eV, it missed the refractive index measured below the gap by 3% on average, while Abbe numbers were about a quarter too high, and absorption near the edge was often only half the measured."}, "notes": ["Local fields would lower the index and the absorption most for light polarised perpendicular to its layers. In our tests on four layered semiconductors, that index less the one within the layers was 0.2 to 0.6 too high, so a large birefringence may be half the real one, and a small one many times too small or of the wrong sign.", "Coordinates of k are in the reciprocal axes of the conventional cell."], "caution": "Some of these results are doubtful; see the notes after them.", "values": {"refractive_index_at_long_wavelengths": 2.18, "electronic_permittivity": 4.75, "refractive_index_at_589_nm": 1.95, "refractive_index_at_589_nm_by_polarisation": {"at 16° from a": 1.31, "at 24° from b": 2.07, "at 38° from c": 2.34}, "birefringence_at_long_wavelengths": 0.696, "birefringence_at_589_nm": 1.027, "abbe_number": null, "onset_of_direct_absorption_at_1_per_μm_eV": 0.78, "onset_above_band_gap_eV": 0.01, "onset_of_direct_absorption_at_10_per_μm_eV": 0.78, "direct_absorption_at_589_nm_per_μm": 0.059, "efficiency_of_an_ideal_solar_cell_0.5_μm_thick_by_direct_absorption_percent": 17.0}, "structure": {"cell": {"a": 5.947, "b": 10.595, "c": 12.365, "alpha": 108.86, "beta": 92.58, "gamma": 90.78}, "sites": [["Cs", "2i", 0.252, 0.4687, 0.1254], ["C", "2i", 0.2289, 0.0425, 0.9828], ["C", "2i", 0.21, 0.6124, 0.4448], ["C", "2i", 0.2315, 0.9269, 0.879], ["C", "2i", 0.2453, 0.014, 0.0899], ["C", "2i", 0.2417, 0.7995, 0.8825], ["C", "2i", 0.2551, 0.1266, 0.1902], ["C", "2i", 0.2566, 0.8848, 0.0939], ["C", "2i", 0.2579, 0.1625, 0.5456], ["C", "2i", 0.2572, 0.7701, 0.9903], ["C", "2i", 0.2702, 0.8605, 0.1998], ["C", "2i", 0.3885, 0.7226, 0.4922], ["C", "2i", 0.4221, 0.2792, 0.5841], ["O", "2i", 0.1841, 0.3475, 0.8607], ["O", "2i", 0.2158, 0.159, 0.9807], ["O", "2i", 0.275, 0.6546, -0.0076], ["O", "2i", 0.4001, 0.3721, 0.6725], ["N", "2i", 0.2614, 0.2211, 0.2703], ["N", "2i", 0.2791, 0.8421, 0.2872], ["H", "2i", 0.088, 0.6164, 0.5091], ["H", "2i", 0.1178, 0.624, 0.3703], ["H", "2i", 0.1207, 0.1752, 0.6034], ["H", "2i", 0.1917, 0.1493, 0.4585], ["H", "2i", 0.2015, 0.2588, 0.8657], ["H", "2i", 0.2504, 0.3475, 0.7899], ["H", "2i", 0.2836, 0.5138, 0.4195], ["H", "2i", 0.3147, 0.8211, 0.5125], ["H", "2i", 0.3474, 0.0718, 0.5418], ["H", "2i", 0.4664, 0.7203, 0.5736], ["Cl", "2i", 0.2265, 0.9627, 0.7536], ["Cl", "2i", 0.2422, 0.6634, 0.7618]], "relaxed_in": "r²SCAN+rVV10", "starting_structure": "a measured one from the Crystallography Open Database"}, "ground_state": {"method": "r²SCAN+rVV10", "program": "dft", "energy_above_hull_meV_per_atom": 339, "magnetic_order": "none"}, "notes_on_the_results": {"notes": ["Every transition is moved up by 0.25 eV, which makes the least direct gap 0.78 eV, as in HSE06. That is also its band gap, to within 0.02 eV.", "The transition across r²SCAN+rVV10's least direct gap, at the zone-boundary point k = (0.5, 0, −0.5), is weak: its Kane energy 2|p|²/m is 0.32 eV, as a mean over polarisations. The first transition at that point whose mean Kane energy is 1 eV or more lies 2.24 eV higher. But absorption is strong just above that gap, so the transition across the least direct gap doesn't describe the edge.", "Some polarisation reaches 1 per μm at 0.78 eV, but from 1.59 to 2.24 eV none does, and only at 2.41 eV do they all. The first polarisation lies at 18° from a and the last at 44° from a, 25° apart. In between, the strongest absorption falls back to 0.00 per μm, at 1.66 eV.", "Up to 8 eV, the mean ε₂, smoothed, has 9 peaks, of which the lowest in energy and the most prominent are 4.7 at 0.8 eV, 2.4 at 2.5 eV, 2.1 at 3.7 eV and 2.3 at 6.3 eV.", "Light of 589 nm lies above the direct gap, so the index there is the real part of a complex one, which we haven't tested and which can change fast with the wavelength. The mean index doesn't rise from 656 nm to 486, where it is 1.81 and 1.25, so it has no Abbe number.", "Sunlight (AM1.5G) offers 56.4 mA/cm² above the band gap of 0.77 eV, of which a film 500 nm thick on a mirror, with no reflection at its front, absorbs 38.5. With only the radiative loss of a perfect absorber with that gap, a film's efficiency would be 17.0%.", "A weaker band lies below the main absorption, and the onset at 1 per μm may be either's.", "The onsets share the error of HSE06's gap. In our tests on 27 semiconductors to which it gave under 1 eV, HSE06 missed the measured gap by 0.2 eV on average.", "The remaining notes are on the crystal's structure and ground state.", "At its size, the gap in r²SCAN+rVV10 is typically 20 to 40% too narrow, by our tests, and can be under half the real one."]}, "run_times": {"this_property": ["HSE06 single point with band energies (62 atoms, 12 k-points, bands at 5 k-points): 61 s on 32 vCPUs (AMD EPYC).", "r²SCAN+rVV10 single point with independent-particle optics, 2 runs (62 atoms, 54 k-points): 58 s (1 k-point for the optics, 76 empty bands) and 45 min (166 empty bands) on 16 vCPUs (AMD EPYC).", "Together these used 13 vCPU-hours."]}}